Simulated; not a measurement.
{"formula": "Sr3C3Te", "space_group": "P-6m2", "property": "band gap", "method": {"name": "HSE06, without phonons or spin–orbit coupling, but for the values that name the coupling", "program": "dft", "known_error": "In our tests on 150 semiconductors to which it gave 1 to 4 eV, HSE06 missed the measured gap by 0.3 eV on average, and was up to about 1 eV too narrow in ionic ones."}, "notes": ["The change that spin–orbit coupling makes to the gap is from HSE06 made self-consistent with it.", "In our tests on 16 gaps under 4 eV, HSE06 with the coupling was 0.2 eV narrower than measured on average, and it can be 1 eV narrower in an ionic crystal."], "values": {"band_gap_eV": 1.71, "gap_type": "indirect", "valence_top_at": "A", "conduction_bottom_at": "M", "least_direct_gap_eV": 2.36, "least_direct_gap_at": "A", "band_gap_with_spin_orbit_eV": 1.59, "least_direct_gap_with_spin_orbit_eV": 2.23}, "structure": {"cell": {"a": 4.425, "c": 10.023}, "sites": [["Sr", "1a", 0, 0, 0], ["Sr", "2h", "1/3", "2/3", 0.2923], ["C", "1e", "2/3", "1/3", 0], ["C", "2i", "2/3", "1/3", 0.1332], ["Te", "1b", 0, 0, 0.5]], "relaxed_in": "r²SCAN", "starting_structure": "a calculated one from the Open Quantum Materials Database"}, "ground_state": {"method": "r²SCAN", "program": "dft", "energy_above_hull_meV_per_atom": 87, "band_gap_eV": 1.31, "band_gap_with_spin_orbit_eV": 1.2, "magnetic_order": "none"}, "run_times": {"this_property": ["HSE06 single point with band energies (7 atoms, 108 k-points, bands at 5 k-points): 16 s on 16 vCPUs (AMD EPYC).", "HSE06 single point (7 atoms, 32 k-points): 8 s on 16 vCPUs (AMD EPYC).", "HSE06+SOC single point (7 atoms, 32 k-points): 23 s on 16 vCPUs (AMD EPYC).", "Together these used 13 vCPU-minutes."]}}